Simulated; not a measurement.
{"formula": "Nd3IrO7", "space_group": "Pm", "property": "electric field gradients and quadrupole couplings", "method": {"name": "r²SCAN", "program": "our DFT code", "known_error": "These runs use our DFT code's usual PAW data, as the ground state did."}, "notes": ["The gradients are for atoms at rest. Vzz is the tensor's principal value of largest size. A coupling is the size of eQVzz/h, for the isotope's tabulated quadrupole moment Q (Stone, IAEA, INDC(NDS)-0833, 2021). A site's number counts its element's sites in the structure's order.", "Spin–orbit coupling is left out, which can move the gradients at and beside Ir. In our tests it moved some heavy elements' by next to nothing, and Bi's in Bi₂Se₃ by over half.", "The gradients are those of the magnetic state, whose order, uneven filling of the orbitals or slight distortion can give a site a gradient or an asymmetry that the structure's symmetry forbids. Where it makes a site's atoms differ, the largest is given. An NQR line leaves out the hyperfine field of that order, which would split it.", "The gradient at Ir depends on how its open d shell is filled, which spin–orbit coupling, left out here, can change. In our tests on four salts of Fe with nearly degenerate d orbitals, the splittings were mostly 1.6 to 3 times too large.", "Any hyperfine field from the 4f moments of Nd is left out.", "The remaining notes are on the crystal's structure and ground state.", "The crystal's structure is within 0.1 Å of space group Amm2.", "Nd is calculated as trivalent, with its 4f electrons held in the core, so their moment and levels are left out. Its PAW file is pslibrary's, regenerated with an added f projector that was set by agreement with VASP.", "The ground state's values with spin–orbit coupling are our DFT code's without it, plus the changes that VASP finds in r²SCAN, since our DFT code can't add it with our PAW files that hold 4f electrons in the core.", "The magnetic orders were compared without spin–orbit coupling, which is strong on Ir, and can change which is lowest.", "r²SCAN can choose the wrong magnetic order, or give one to a crystal that really has none."], "caution": "Some of these results are doubtful; see the notes after them.", "values": {"sites": {"Nd1": {"Vzz_1e21_V_per_m2": null}, "Nd2": {"Vzz_1e21_V_per_m2": null}, "Nd3": {"Vzz_1e21_V_per_m2": null}, "Nd4": {"Vzz_1e21_V_per_m2": null}, "Nd5": {"Vzz_1e21_V_per_m2": null}, "Ir": {"Vzz_1e21_V_per_m2": 24.3, "asymmetry": 0.92, "Vzz_axis": "at 30° to its shortest bond (to O)", "isotope": "191Ir", "quadrupole_coupling_size_MHz": 480, "highest_NQR_line_MHz": 271}, "O1": {"Vzz_1e21_V_per_m2": 10.4, "asymmetry": 0.27, "isotope": "17O", "quadrupole_coupling_size_MHz": 6.41, "highest_NQR_line_MHz": 1.9}, "O2": {"Vzz_1e21_V_per_m2": 1.5, "asymmetry": 0.99, "isotope": "17O", "quadrupole_coupling_size_MHz": 0.93, "highest_NQR_line_MHz": 0.246}, "O3": {"Vzz_1e21_V_per_m2": 1.77, "asymmetry": 0.82, "isotope": "17O", "quadrupole_coupling_size_MHz": 1.1, "highest_NQR_line_MHz": 0.299}, "O4": {"Vzz_1e21_V_per_m2": 1.44, "asymmetry": 0.88, "isotope": "17O", "quadrupole_coupling_size_MHz": 0.888, "highest_NQR_line_MHz": 0.24}, "O5": {"Vzz_1e21_V_per_m2": -1.34, "asymmetry": 0.97, "isotope": "17O", "quadrupole_coupling_size_MHz": 0.832, "highest_NQR_line_MHz": 0.221}, "O6": {"Vzz_1e21_V_per_m2": 10.6, "asymmetry": 0.14, "isotope": "17O", "quadrupole_coupling_size_MHz": 6.54, "highest_NQR_line_MHz": 1.95}, "O7": {"Vzz_1e21_V_per_m2": 8.66, "asymmetry": 0.6, "isotope": "17O", "quadrupole_coupling_size_MHz": 5.36, "highest_NQR_line_MHz": 1.51}, "O8": {"Vzz_1e21_V_per_m2": 6.07, "asymmetry": 0.19, "isotope": "17O", "quadrupole_coupling_size_MHz": 3.76, "highest_NQR_line_MHz": 1.12}, "O9": {"Vzz_1e21_V_per_m2": 6.47, "asymmetry": 0.09, "isotope": "17O", "quadrupole_coupling_size_MHz": 4.01, "highest_NQR_line_MHz": 1.2}, "O10": {"Vzz_1e21_V_per_m2": 8.28, "asymmetry": 0.4, "isotope": "17O", "quadrupole_coupling_size_MHz": 5.12, "highest_NQR_line_MHz": 1.49}}}, "structure": {"cell": {"a": 6.606, "b": 7.492, "c": 6.698, "beta": 110.81}, "sites": [["Nd", "1a", 0, 0, 0], ["Nd", "1a", 0.4352, 0, 0.5621], ["Nd", "1b", 0.0528, 0.5, 0.1584], ["Nd", "1b", 0.6064, 0.5, 0.6171], ["Nd", "2c", 0.5565, 0.2473, 0.1203], ["Ir", "2c", 0.0186, 0.2515, 0.5791], ["O", "1a", 0.1075, 0, 0.6736], ["O", "1a", 0.3678, 0, 0.1992], ["O", "1a", 0.6266, 0, 0.9233], ["O", "1b", 0.4219, 0.5, 0.2477], ["O", "1b", 0.6735, 0.5, 0.9757], ["O", "1b", 0.922, 0.5, 0.4829], ["O", "2c", 0.0653, 0.2918, 0.8829], ["O", "2c", 0.3128, 0.2959, 0.6135], ["O", "2c", 0.7093, 0.2095, 0.5226], ["O", "2c", 0.9519, 0.2114, 0.2642]], "relaxed_in": "r²SCAN", "starting_structure": "a calculated one from the Materials Project"}, "ground_state": {"method": "r²SCAN", "program": "our DFT code", "energy_above_hull_meV_per_atom": 10, "magnetic_order_without_4f_moments": "antiferromagnetic"}, "notes_on_the_results": {"notes": ["In 10²¹ V/m², Vzz comes out as +16.7 (asymmetry 0.92) at Nd1, −20.0 (asymmetry 0.65) at Nd2, −19.1 (asymmetry 0.69) at Nd3, −22.7 (asymmetry 0.44) at Nd4 and +25.8 (asymmetry 0.66) at Nd5. That isn't given as a value, since the 4f electrons are frozen as a round shell, which leaves out their own gradient.", "By Löwdin's projections in our DFT code, Ir's d orbitals hold 6.76 electrons, and dxy + dx²−y² − (dxz + dyz)/2 − dz² is +0.46, with z along the axis of Vzz. These counts move charge from anions to cations, so they compare only between sites with like neighbours, and to about 0.03 electron. A positive imbalance makes Vzz more positive, but uneven p orbitals, which aren't counted, often outweigh it.", "The gradient at Ir is less sure than the known error says.", "Where the asymmetry is near 1, Vzz's sign and axis say little.", "The remaining notes are on the crystal's structure and ground state.", "The crystal's relaxation began in space group Cmcm with 22 atoms in the primitive cell, and didn't keep that symmetry.", "The crystal lies 10 meV per atom above another structure of this formula, one from the Materials Project in space group P2_1/c.", "The pattern of the opposed spins is in doubt, since the order that was lowest in rougher runs seems to lack a change of structure by which the ground state gained.", "The ground state's band edges weren't searched for again with spin–orbit coupling, so its gap with that may be too wide.", "Without a U, the gap in r²SCAN of a compound with moments on an open d shell can be several times too narrow.", "By the formula's charges, its Ir has four 5d electrons, and in an octahedron spin–orbit coupling usually leaves such an ion with no moment (J = 0). So the real crystal may well have no moments on Ir, and no order of them. In our tests K₂OsBr₆ and Ba₂YIrO₆ kept their moments even with the coupling, though both are really non-magnetic (Warzanowski et al., doi:10.1103/PhysRevB.108.125120, 2023; and Hammerath et al., arXiv:1707.06027, 2017)."]}, "run_times": {"this_property": ["Our DFT code, r²SCAN single point with electric field gradients (44 atoms, 192 k-points, spin-polarised): 15 min on 16 vCPUs (Intel Xeon).", "Our DFT code, r²SCAN single point (44 atoms, 192 k-points, spin-polarised): 6.6 min on 16 vCPUs (AMD EPYC).", "Together these used 5.7 vCPU-hours."]}}